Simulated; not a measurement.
{"material": "Bi(0001) on HfO₂(001) (tetragonal zirconia structure)", "family": "metal films on oxides and halides", "design": {"metal": "Bi(0001)", "substrate": "t-HfO2(001)"}, "interface": "Bi(0001) on HfO₂(001) (tetragonal zirconia structure)", "metal_structure": "α-arsenic", "model": "A clean film on a clean face, at 0 K. It is strained to a common cell with at least six of its atoms to a layer, and never to a smaller one or a multiple of that, even where the two lattices match, so it usually meets the face at many different sites. The work of adhesion is the work to part them, or twice the metal's surface energy if that is less. The contact angle follows from it by the Young–Dupré equation.", "method": "r²SCAN+rVV10 with PAW at 450 eV, in the DFT code. The learned potential PET-MAD searched for the face's reconstruction and the film's placing, and DFT relaxed the lowest that it found, with the ceramic's lower half held and the film's outer layers rigid. There is no dipole correction. Each material's crystal and surface energy, and an insulator's band edges, were calculated once beforehand, and aren't among this design's timed runs.", "check_against_measurements": {"summary": "The work of adhesion was compared with published wetting, mostly read at second hand (Harding 1970, Ogino 1973, Li 1992, Gladkikh 2015, and others). Nearly all is of liquid drops, whose works were divided by 0.78, the median ratio of the liquids' measured tensions to the calculated surface energies. On 46 pairs, changes were 0.73 J/m² off, against 0.84 for predicting none, but changes of substrate alone were no better than predicting none, and Fe, Co and Ni on silica came out about 1 J/m² too low. So the least change is supported only for a change of metal. A single contact angle, fitted to all pairs, does better, at 0.60. Pairs that reacted in the laboratory were left out, though some are allowed here, such as Ti on MgO. The angle was not scored, and the height and the barrier are unchecked. Three pairs that were found later, on Y₂O₃ and BaTiO₃, were missed by 0.4 to 0.6 J/m², and leave those figures nearly as they are. Only 16 of the listed crystals were compared, so the rest are unchecked, as are films of Sb, Bi and compounds.", "properties": {"work of adhesion": {"bar": "missed, with an error in a change of 0.73 J/m² where at most 0.45 was allowed, and 73% of signs right where 80% were needed", "least_change_taken_as_resolved": "0.8 J/m²"}}, "failed": {"a work of adhesion's change between two substrates": "an error in a change of 0.68 J/m², against a bar of 0.45 and 0.60 for predicting no change"}}, "known_limit": "The work to part is the strained film's, while the metal's surface energy is the unstrained one. The contact angle, the cap on the work of adhesion and any interface energy therefore mix the two, and may be biased where the strain changes the film's area by over 5%, as it does in this cell. The size of that bias wasn't calculated.", "warnings": ["To fit the cell, the film is strained by over 7% in one direction, far more than a thick film would hold. The work to part is that strained film's, while the metal's surface energy, which sets the contact angle and caps the work of adhesion, is the unstrained one.", "There is no spin–orbit coupling, which weakens the bonds of metallic bismuth, and lowers the conduction edge of a compound of lead or bismuth."], "work_of_adhesion_J_per_m2": 0.38, "work_to_part_J_per_m2": 0.38, "work_to_part_before_sides_relax_J_per_m2": 0.39, "work_to_part_by_PET_MAD_J_per_m2": 0.2, "given_back_as_sides_relax_J_per_m2": {"film": 0.01, "ceramic": 0.0}, "contact_angle_degrees": 77, "metal_surface_energy_J_per_m2": 0.31, "ceramic_surface_energy_mean_of_both_faces_J_per_m2": 1.74, "first_layer_above_highest_ceramic_atom_angstrom": 2.56, "first_layer_to_nearest_ceramic_atom": {"Bi–O": {"least_angstrom": 3.2, "mean_angstrom": 3.31, "film_atoms": 7, "film_atoms_near_the_least": 7, "near_means_within_angstrom": 0.35}, "Bi–Hf": {"least_angstrom": 3.56, "mean_angstrom": 3.66, "film_atoms": 7, "film_atoms_near_the_least": 7, "near_means_within_angstrom": 0.35}}, "in_the_top_angstrom_of_a_cell_of_the_bare_face": "1 O and 1 Hf", "area_angstrom2": 114.6, "film_principal_strains": [0.0249, -0.0973], "angle_as_laid_between_film_shortest_in_plane_bond_and_face_shortest_repeat_degrees": 0.0, "k_mesh": [3, 2, 1], "electron_barrier_with_HSE06_edges_eV": 1.88, "ceramic_HSE06_gap_on_its_mesh_eV": 6.36, "barrier_range_over_the_middle_atoms_eV": 0.37, "barrier_definition": "The bulk's HSE06 conduction edge, lined up on the electrostatic potential at the slab's middle atoms, less the slab's r²SCAN+rVV10 Fermi level. The range is the span of those atoms' line-ups. That span is between single sites of a thin, relaxed slab, and isn't the mean's error. In 173 test designs the innermost atoms alone moved the mean by at most about 0.25 eV.", "bulk_HSE06_and_r2SCAN_edges_seconds_on_16_CPUs": 11, "crystals": ["Bi is indexed in R-3m, with a = 4.521 Å, c = 12.034 Å, as DFT relaxed it. It started from the Crystallography Open Database's entry 9009658, which PET-MAD relaxed first."], "structure_relaxed_by_PET_MAD": {"cell_angstrom": [[3.569, 7.137, 0.0], [-14.274, 3.569, 0.0], [0.0, 0.0, 33.869]], "elements": ["O", "O", "O", "O", "O", "O", "O", "O", "O", "Hf", "Hf", "Hf", "Hf", "Hf", "Hf", "Hf", "Hf", "Hf", "O", "O", "O", "O", "O", "O", "O", "O", "O", "O", "O", "O", "O", "O", "O", "O", "O", "O", "Hf", "Hf", "Hf", "Hf", "Hf", "Hf", "Hf", "Hf", "Hf", "O", "O", "O", "O", "O", "O", "O", "O", "O", "O", "O", "O", "O", "O", "O", "O", "O", "O", "Hf", "Hf", "Hf", "Hf", "Hf", "Hf", "Hf", "Hf", "Hf", "O", "O", "O", "O", "O", "O", "O", "O", "O", "O", "O", "O", "O", "O", "O", "O", "O", "O", "Hf", "Hf", "Hf", "Hf", "Hf", "Hf", "Hf", "Hf", "Hf", "O", "O", "O", "O", "O", "O", "O", "O", "O", "Bi", "Bi", "Bi", "Bi", "Bi", "Bi", "Bi", "Bi", "Bi", "Bi", "Bi", "Bi", "Bi", "Bi", "Bi", "Bi", "Bi", "Bi", "Bi", "Bi", "Bi", "Bi", "Bi", "Bi", "Bi", "Bi", "Bi", "Bi", "Bi", "Bi", "Bi", "Bi", "Bi", "Bi", "Bi", "Bi", "Bi", "Bi", "Bi", "Bi", "Bi", "Bi"], "positions_angstrom": [[-8.982, 3.571, 5.5], [-8.982, 7.14, 5.5], [-5.413, 3.571, 5.5], [-5.413, 7.14, 5.5], [-1.844, 3.571, 5.5], [-1.844, 7.14, 5.5], [-12.55, 3.571, 5.5], [1.724, 3.571, 5.5], [1.724, 7.14, 5.5], [-10.768, 3.571, 6.44], [-10.768, 7.139, 6.44], [-7.2, 3.571, 6.44], [-7.2, 7.139, 6.44], [-3.631, 3.571, 6.44], [-3.631, 7.139, 6.44], [3.506, 7.139, 6.44], [-0.062, 3.571, 6.44], [-0.062, 7.139, 6.44], [-10.765, 5.355, 7.374], [-10.765, 8.924, 7.374], [-7.196, 5.355, 7.374], [-7.196, 8.924, 7.374], [-3.628, 5.355, 7.374], [-3.628, 8.924, 7.374], [-0.059, 1.786, 7.374], [-0.059, 5.355, 7.374], [-3.628, 1.786, 7.374], [-8.965, 3.57, 8.092], [-8.965, 7.139, 8.092], [-5.396, 3.57, 8.092], [-5.396, 7.139, 8.092], [-1.828, 3.57, 8.092], [-1.828, 7.139, 8.092], [-12.534, 3.57, 8.092], [1.741, 3.57, 8.092], [1.741, 7.139, 8.092], [-8.918, 5.355, 9.068], [-8.918, 8.923, 9.068], [-5.349, 5.355, 9.068], [-5.349, 8.923, 9.068], [-1.78, 5.355, 9.068], [-5.349, 1.786, 9.068], [-12.486, 5.355, 9.068], [1.788, 5.355, 9.068], [-1.78, 1.786, 9.068], [-10.706, 5.353, 10.091], [-10.706, 8.922, 10.091], [-7.137, 5.353, 10.091], [-7.137, 8.922, 10.091], [-3.569, 5.353, 10.091], [-7.137, 1.784, 10.091], [0.0, 1.784, 10.091], [0.0, 5.353, 10.091], [-3.569, 1.784, 10.091], [-8.926, 3.565, 10.741], [-8.926, 7.133, 10.738], [-5.358, 3.563, 10.74], [-5.359, 7.132, 10.741], [-1.788, 3.564, 10.739], [-1.789, 7.131, 10.737], [-12.495, 3.563, 10.738], [1.779, 3.563, 10.741], [1.779, 7.133, 10.742], [-10.694, 3.552, 11.697], [-10.693, 7.119, 11.694], [-7.125, 3.55, 11.698], [-7.126, 7.12, 11.699], [-3.556, 3.551, 11.694], [-3.556, 7.118, 11.694], [-14.262, 3.548, 11.696], [0.012, 3.548, 11.7], [0.01, 7.12, 11.698], [-10.86, 5.338, 12.683], [-10.86, 8.903, 12.682], [-7.276, 5.336, 12.682], [-7.279, 8.907, 12.682], [-3.725, 5.336, 12.68], [-3.715, 8.903, 12.68], [-0.142, 1.764, 12.681], [-0.139, 5.336, 12.682], [-3.72, 1.77, 12.683], [-9.194, 3.554, 13.477], [-9.188, 7.119, 13.468], [-5.629, 3.551, 13.484], [-5.63, 7.123, 13.487], [-2.054, 3.551, 13.47], [-2.051, 7.117, 13.465], [-12.761, 3.548, 13.474], [1.505, 3.551, 13.489], [1.506, 7.124, 13.485], [-9.334, 5.339, 14.372], [-9.331, 8.902, 14.37], [-5.764, 5.337, 14.378], [-5.766, 8.909, 14.376], [-2.195, 5.337, 14.366], [-5.76, 1.763, 14.368], [-12.902, 5.331, 14.373], [1.371, 5.338, 14.378], [-2.2, 1.772, 14.375], [-11.082, 5.341, 15.341], [-11.079, 8.913, 15.336], [-7.522, 5.339, 15.339], [-7.52, 8.906, 15.341], [-3.94, 5.348, 15.336], [-3.943, 8.907, 15.333], [-0.382, 1.769, 15.336], [-0.388, 5.339, 15.338], [-3.949, 1.772, 15.342], [-2.157, 7.566, 18.141], [1.406, 10.129, 18.142], [-5.723, 9.628, 18.14], [-2.147, 12.145, 18.156], [-9.29, 11.638, 18.138], [-5.731, 14.205, 18.105], [-12.864, 9.103, 18.165], [-3.271, 9.817, 19.824], [0.31, 12.384, 19.835], [-6.831, 11.89, 19.81], [-6.85, 7.285, 19.79], [-10.411, 13.891, 19.818], [-10.39, 9.31, 19.821], [0.294, 7.803, 19.825], [-0.501, 10.292, 22.745], [-0.501, 5.704, 22.745], [-4.07, 12.331, 22.745], [-4.07, 7.743, 22.745], [-7.639, 14.37, 22.745], [-7.639, 9.782, 22.745], [-11.207, 11.821, 22.745], [-1.691, 7.913, 24.357], [1.878, 10.462, 24.357], [-5.26, 9.952, 24.357], [-1.691, 12.501, 24.357], [-8.828, 11.991, 24.357], [-5.26, 14.54, 24.357], [-12.397, 9.442, 24.357], [-2.88, 10.122, 26.756], [0.688, 12.671, 26.756], [-6.449, 12.161, 26.756], [-6.449, 7.573, 26.756], [-10.018, 14.2, 26.756], [-10.018, 9.612, 26.756], [0.688, 8.083, 26.756], [-0.501, 10.292, 28.369], [-0.501, 5.704, 28.369], [-4.07, 12.331, 28.369], [-4.07, 7.743, 28.369], [-7.639, 14.37, 28.369], [-7.639, 9.782, 28.369], [-11.207, 11.821, 28.369]]}, "structure_relaxed_by_DFT": {"cell_angstrom": [[3.569, 7.137, 0.0], [-14.274, 3.569, 0.0], [0.0, 0.0, 33.869]], "elements": ["O", "O", "O", "O", "O", "O", "O", "O", "O", "Hf", "Hf", "Hf", "Hf", "Hf", "Hf", "Hf", "Hf", "Hf", "O", "O", "O", "O", "O", "O", "O", "O", "O", "O", "O", "O", "O", "O", "O", "O", "O", "O", "Hf", "Hf", "Hf", "Hf", "Hf", "Hf", "Hf", "Hf", "Hf", "O", "O", "O", "O", "O", "O", "O", "O", "O", "O", "O", "O", "O", "O", "O", "O", "O", "O", "Hf", "Hf", "Hf", "Hf", "Hf", "Hf", "Hf", "Hf", "Hf", "O", "O", "O", "O", "O", "O", "O", "O", "O", "O", "O", "O", "O", "O", "O", "O", "O", "O", "Hf", "Hf", "Hf", "Hf", "Hf", "Hf", "Hf", "Hf", "Hf", "O", "O", "O", "O", "O", "O", "O", "O", "O", "Bi", "Bi", "Bi", "Bi", "Bi", "Bi", "Bi", "Bi", "Bi", "Bi", "Bi", "Bi", "Bi", "Bi", "Bi", "Bi", "Bi", "Bi", "Bi", "Bi", "Bi", "Bi", "Bi", "Bi", "Bi", "Bi", "Bi", "Bi", "Bi", "Bi", "Bi", "Bi", "Bi", "Bi", "Bi", "Bi", "Bi", "Bi", "Bi", "Bi", "Bi", "Bi"], "positions_angstrom": [[-8.982, 3.571, 5.5], [-8.982, 7.14, 5.5], [-5.413, 3.571, 5.5], [-5.413, 7.14, 5.5], [-1.844, 3.571, 5.5], [-1.844, 7.14, 5.5], [-12.55, 3.571, 5.5], [1.724, 3.571, 5.5], [1.724, 7.14, 5.5], [-10.768, 3.571, 6.44], [-10.768, 7.139, 6.44], [-7.2, 3.571, 6.44], [-7.2, 7.139, 6.44], [-3.631, 3.571, 6.44], [-3.631, 7.139, 6.44], [3.506, 7.139, 6.44], [-0.062, 3.571, 6.44], [-0.062, 7.139, 6.44], [-10.765, 5.355, 7.374], [-10.765, 8.924, 7.374], [-7.196, 5.355, 7.374], [-7.196, 8.924, 7.374], [-3.628, 5.355, 7.374], [-3.628, 8.924, 7.374], [-0.059, 1.786, 7.374], [-0.059, 5.355, 7.374], [-3.628, 1.786, 7.374], [-8.965, 3.57, 8.092], [-8.965, 7.139, 8.092], [-5.396, 3.57, 8.092], [-5.396, 7.139, 8.092], [-1.828, 3.57, 8.092], [-1.828, 7.139, 8.092], [-12.534, 3.57, 8.092], [1.741, 3.57, 8.092], [1.741, 7.139, 8.092], [-8.918, 5.355, 9.068], [-8.918, 8.923, 9.068], [-5.349, 5.355, 9.068], [-5.349, 8.923, 9.068], [-1.78, 5.355, 9.068], [-5.349, 1.786, 9.068], [-12.486, 5.355, 9.068], [1.788, 5.355, 9.068], [-1.78, 1.786, 9.068], [-10.706, 5.353, 10.091], [-10.706, 8.922, 10.091], [-7.137, 5.353, 10.091], [-7.137, 8.922, 10.091], [-3.569, 5.353, 10.091], [-7.137, 1.784, 10.091], [0.0, 1.784, 10.091], [0.0, 5.353, 10.091], [-3.569, 1.784, 10.091], [-8.93, 3.57, 10.724], [-8.927, 7.138, 10.711], [-5.363, 3.568, 10.723], [-5.365, 7.138, 10.728], [-1.79, 3.57, 10.717], [-1.791, 7.137, 10.712], [-12.498, 3.568, 10.717], [1.773, 3.568, 10.726], [1.773, 7.139, 10.728], [-10.699, 3.574, 11.704], [-10.693, 7.141, 11.693], [-7.128, 3.568, 11.706], [-7.133, 7.138, 11.711], [-3.557, 3.574, 11.697], [-3.557, 7.139, 11.694], [-14.264, 3.57, 11.7], [0.008, 3.569, 11.71], [0.004, 7.141, 11.71], [-10.871, 5.361, 12.658], [-10.87, 8.922, 12.654], [-7.288, 5.35, 12.665], [-7.296, 8.927, 12.665], [-3.735, 5.357, 12.655], [-3.731, 8.919, 12.66], [-0.155, 1.781, 12.664], [-0.151, 5.355, 12.666], [-3.73, 1.793, 12.663], [-9.199, 3.575, 13.45], [-9.177, 7.137, 13.412], [-5.63, 3.568, 13.466], [-5.642, 7.139, 13.473], [-2.051, 3.573, 13.429], [-2.037, 7.136, 13.418], [-12.752, 3.568, 13.44], [1.498, 3.569, 13.475], [1.5, 7.143, 13.468], [-9.302, 5.367, 14.357], [-9.283, 8.913, 14.348], [-5.732, 5.35, 14.381], [-5.731, 8.933, 14.374], [-2.152, 5.357, 14.352], [-5.724, 1.769, 14.36], [-12.869, 5.342, 14.372], [1.41, 5.358, 14.381], [-2.168, 1.801, 14.368], [-11.052, 5.382, 15.294], [-11.031, 8.92, 15.277], [-7.511, 5.354, 15.298], [-7.498, 8.907, 15.304], [-3.9, 5.383, 15.282], [-3.913, 8.904, 15.287], [-0.364, 1.775, 15.295], [-0.368, 5.343, 15.301], [-3.926, 1.788, 15.302], [-2.142, 7.544, 17.831], [1.42, 10.209, 17.824], [-5.691, 9.712, 17.881], [-2.094, 12.128, 17.923], [-9.248, 11.596, 17.882], [-5.731, 14.232, 17.806], [-12.802, 9.153, 17.93], [-3.22, 9.794, 19.552], [0.372, 12.416, 19.591], [-6.793, 11.951, 19.562], [-6.823, 7.318, 19.469], [-10.381, 13.898, 19.493], [-10.328, 9.309, 19.592], [0.318, 7.876, 19.51], [-0.575, 10.28, 22.256], [-0.575, 5.692, 22.256], [-4.143, 12.319, 22.256], [-4.143, 7.731, 22.256], [-7.712, 14.358, 22.256], [-7.712, 9.77, 22.256], [-11.281, 11.809, 22.256], [-1.764, 7.901, 23.868], [1.804, 10.45, 23.868], [-5.333, 9.94, 23.868], [-1.764, 12.489, 23.868], [-8.902, 11.979, 23.868], [-5.333, 14.528, 23.868], [-12.47, 9.43, 23.868], [-2.954, 10.11, 26.267], [0.615, 12.659, 26.267], [-6.522, 12.149, 26.267], [-6.522, 7.561, 26.267], [-10.091, 14.188, 26.267], [-10.091, 9.6, 26.267], [0.615, 8.071, 26.267], [-0.575, 10.28, 27.88], [-0.575, 5.692, 27.88], [-4.143, 12.319, 27.88], [-4.143, 7.731, 27.88], [-7.712, 14.358, 27.88], [-7.712, 9.77, 27.88], [-11.281, 11.809, 27.88]]}, "run_times": ["search of a film's placings with PET-MAD (150 atoms): 101 s on 16 vCPUs (AMD EPYC).", "r²SCAN+rVV10 relaxation of a slab, 5 runs (42 to 150 atoms): 55 to 831 s each on 16 vCPUs (AMD EPYC, Intel Xeon).", "r²SCAN+rVV10 levels of a slab (150 atoms): 167 s on 16 vCPUs (Intel Xeon)."]}